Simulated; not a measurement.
{"formula": "GeSe", "space_group": "R-3m", "property": "electronic permittivity and Born charges", "method": {"name": "HSE06 perturbation theory, with the ions held, on the structure from r²SCAN+rVV10", "program": "dft", "known_error": "In our tests of HSE06 on 19 crystals without moments, the electronic permittivity was typically 2% from the measured one, and at worst 35% too low."}, "notes": ["The indices and the reflectance, at normal incidence, hold well below the gap and above the vibrations, and the polarisability is by Clausius and Mossotti's relation. A single permittivity is a mean over directions, and the single index and the reflectance follow from the mean electronic permittivity. The principal indices are listed lowest first, and the birefringence is their spread.", "Tensors have x along a and y in the plane of a and b, and a Born tensor is that of the atom at its site's listed position, with a row for each direction of the field.", "The structure's stability wasn't tested in HSE06."], "caution": "Some of these results are doubtful; see the notes after them.", "values": {"electronic_permittivity": 15.1, "refractive_index": 3.88, "principal_refractive_indices": [2.789, 4.328, 4.328], "birefringence": 1.539, "reflectance_below_the_gap": 0.349, "electronic_polarisability_Å3_per_formula_unit": 9.34, "electronic_permittivity_tensor": [[18.7, 0, 0], [0, 18.7, 0], [0, 0, 7.78]], "born_charges_e": [{"site": "Ge", "mean": 2.68, "tensor": [[3.82, 0, 0], [0, 3.82, 0], [0, 0, 0.41]]}, {"site": "Se", "mean": -2.68, "tensor": [[-3.82, 0, 0], [0, -3.82, 0], [0, 0, -0.41]]}]}, "measured": ["Measured on GeSe (Pnma): refractive index 4.25 (at 589 nm)."], "structure": {"cell": {"a": 3.757, "c": 23.292}, "sites": [["Ge", "6c", 0, 0, 0.1252], ["Se", "6c", 0, 0, 0.4012]], "relaxed_in": "r²SCAN+rVV10", "starting_structure": "a calculated one from the Alexandria database"}, "ground_state": {"method": "r²SCAN+rVV10", "program": "dft", "energy_above_hull_meV_per_atom": 0, "magnetic_order": "none"}, "notes_on_the_results": {"notes": ["Those differ slightly, which adds to the error of any difference between the runs, and can by itself fail a check.", "The field's first k-mesh was too coarse, so HSE06's response is from a finer one.", "Where the gap without exact exchange is narrow or closed, as it is here, HSE06's electronic permittivity can be far off.", "The remaining notes are on the crystal's structure and ground state.", "In r²SCAN+rVV10, a gap as narrow as this crystal's is often half the real one, or less."]}, "run_times": {"this_property": ["HSE06 single point (4 atoms, 100 k-points): 5 s on 16 vCPUs (AMD EPYC).", "HSE06 DFPT permittivity and Born charges with their ground state (4 atoms, 100 k-points): 3.8 min on 16 vCPUs (AMD EPYC).", "HSE06 DFPT permittivity and Born charges with their ground state (4 atoms, 432 k-points, further k-points of its own for the field's response): 3.2 min on 32 vCPUs (Intel Xeon).", "Together these used 2.7 vCPU-hours."]}}